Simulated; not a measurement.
{"formula": "Fe2SiO4", "space_group": "Pmc2_1", "property": "the elastic constants, and the bulk, shear and Young's moduli", "method": {"name": "small strains, starting from the crystal as relaxed in PBEsol", "program": "our DFT code", "run_in": "PBEsol", "as_run": ["Our DFT code strained the relaxed crystal, in PBEsol."], "in_general": "The cell is strained slightly along each independent direction, its atoms are relaxed, and the elastic constants are read from the stresses, in the ground state's own method and magnetic order. The moduli are Hill's means for a dense polycrystal at 0 K. They say how a perfect crystal gives at first, and nothing of when it yields or breaks. Our DFT code, VASP or ABINIT gives the forces and stresses, and our own scripts fit the constants to them. Outside our DFT code they also relax the atoms, and they correct VASP's stress for its cutoff.", "caveats": ["The ground state's runs didn't search the filling of the open d or f shell, so a state of lower energy, perhaps with a gap, may have been missed."]}, "notes": ["Our DFT code strained the relaxed crystal, in PBEsol."], "caution": "Some of these results are doubtful; see the notes after them.", "values": {"bulk_modulus_in_GPa": null, "shear_modulus_in_GPa": null, "Young's_modulus_in_GPa": null}, "structure": {"cell": {"a": 5.767, "b": 4.983, "c": 10.064}, "sites": [["Fe", "2a", 0, 0.2346, 0], ["Fe", "2b", 0.5, 0.2614, 0.4672], ["Fe", "4c", 0.2212, 0.242, 0.7323], ["Si", "2a", 0, 0.3309, 0.3293], ["Si", "2b", 0.5, 0.1819, 0.1451], ["O", "2a", 0, 0.0079, 0.3344], ["O", "2a", 0, 0.4423, 0.1746], ["O", "2b", 0.5, 0.0406, 0.2939], ["O", "2b", 0.5, 0.4907, 0.6445], ["O", "4c", 0.2248, 0.4766, 0.4009], ["O", "4c", 0.2779, 0.0303, 0.0706]], "relaxed_in": "PBEsol", "starting_structure": "a measured one from the Crystallography Open Database"}, "notes_on_the_results": {"notes": ["Stiffness: no reliable result. A strained cell lies 1.0 meV per atom lower than it would if its stress were linear in the strain, so the stresses give no reliable elastic constants. That can happen where a strain lets an open shell's orbitals or spins settle into another state, or where the crystal is near an instability.", "A linear fit to the stresses all the same gives, in GPa, C₁₁ = 199, C₁₂ = 121, C₁₃ = 71.5, C₂₂ = 292, C₂₃ = 149, C₃₃ = 145, C₄₄ = 60.6, C₅₅ = 35.3, C₆₆ = 48.3 (atoms relaxed under strains of about 2%, x along a and y in the plane of a and b, averaged over magnetic domains). Hill's mean of those gives a bulk modulus of 130 GPa and a shear modulus of 45.3 GPa. These numbers may be far off, and don't count as results."]}, "run_times": {"this_calculation": ["Our DFT code, PBEsol relaxation in a fixed cell for the elastic constants, 9 runs (28 atoms, 360 k-points, spin-polarised): from 9.5 min (8 steps) to 66 min (12 steps) on 16 vCPUs, summing to 4.4 h.", "Our DFT code, PBEsol single point for the elastic constants (28 atoms, 360 k-points, spin-polarised): 2.9 min on 16 vCPUs (AMD EPYC).", "Together these used 72 vCPU-hours."]}}